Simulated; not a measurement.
{"formula": "Cs3Rb2NaAs2", "space_group": "P3m1", "property": "band gap", "method": {"name": "HSE06, without phonons or spin–orbit coupling, but for the values that name the coupling", "program": "dft", "known_error": "In our tests on 27 semiconductors to which it gave under 1 eV, HSE06 missed the measured gap by 0.2 eV on average."}, "values": {"band_gap_eV": 0.41, "gap_type": "indirect", "valence_top_at": "M", "conduction_bottom_at": "Γ", "least_direct_gap_eV": 0.67, "least_direct_gap_at": "Γ", "band_gap_with_spin_orbit_eV": 0.38}, "structure": {"cell": {"a": 6.05, "c": 10.755}, "sites": [["Cs", "1a", 0, 0, 0], ["Cs", "1a", 0, 0, 0.3381], ["Cs", "1b", "1/3", "2/3", 0.5187], ["Rb", "1c", "2/3", "1/3", 0.1492], ["Rb", "1c", "2/3", "1/3", 0.7028], ["Na", "1b", "1/3", "2/3", 0.8734], ["As", "1a", 0, 0, 0.6762], ["As", "1b", "1/3", "2/3", 0.1512]], "relaxed_in": "r²SCAN+rVV10", "starting_structure": "a calculated one from the Open Quantum Materials Database"}, "ground_state": {"method": "r²SCAN+rVV10", "program": "dft", "energy_above_hull_meV_per_atom": 63, "band_gap_eV": 0.16, "magnetic_order": "none"}, "notes_on_the_results": {"notes": ["The gap with spin–orbit coupling is HSE06's, less the 0.03 eV that the coupling takes from the gap in r²SCAN on this structure."]}, "run_times": {"this_property": ["HSE06 single point with band energies, 2 runs (8 atoms, 75 k-points): 89 s (bands at 6 k-points) and 90 s (bands at 4 k-points) on 16 vCPUs (Intel Xeon).", "r²SCAN single point, 2 runs (8 atoms): 12 s (36 k-points) and 20 s (144 k-points) on 4 vCPUs (Intel Xeon).", "r²SCAN single point with band energies, 2 runs (8 atoms, 75 k-points): 27 s (bands at 35 k-points) and 30 s (bands at 69 k-points) on 4 vCPUs (Intel Xeon).", "r²SCAN+SOC single point with band energies (8 atoms, 75 k-points, with a search for the band edges over many further k-points): 36 s on 16 vCPUs (Intel Xeon).", "Together these used 63 vCPU-minutes.", "Of these, the runs added for a study of the band edges with spin–orbit coupling (methods run: r²SCAN, r²SCAN+SOC) used 16 vCPU-minutes.", "A calculation may also rest on runs that weren't added for it."]}}